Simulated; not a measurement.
{"step": "Si(CH3)3(N(C(CH3)(NCH3))(CH3))* → Me-amd* + Si(CH3)3*", "abbreviations": {"Me-amd": "N,N'-dimethylacetamidinate, C4H9N2"}, "face": "Cu(111)", "about": "Part of a network of reactions for the thermal atomic layer deposition of Cu on itself. The slab was cut from the crystal at rev-vdW-DF2's lattice (a = 3.608 Å), and is 6.2 Å thick, with its lowest 50% of atoms held. In rev-vdW-DF2's tests of this slab with Cl, CO and an adatom, a finer k-mesh than the energies' moved an energy of adsorption by up to 0.02 eV (1.4%), a wider cell (where the site was the same) by 0.03 eV (2.2%), and more held layers by 0.04 eV (3.0%), where the percentages are of those energies' mean size.", "method": "Plane-wave PAW DFT in our DFT code. rev-vdW-DF2 made the structures and vibrations, from starts that learned potentials proposed, and r²SCAN+rVV10, optB88-vdW and RPBE are single points on those structures. optB88-vdW is close kin to rev-vdW-DF2, so their agreement shows little, and RPBE has no dispersion, so it binds large fragments too weakly. A star marks what is adsorbed. Each fragment is alone in its cell on a clean face, where a film that grows is crowded and rough. Energies are electronic, with no zero-point energy unless they say so. The slab is Cu100, with its lowest 50 atoms held, in a cell of 1.41 nm² by 25 Å, with a dipole correction. Its k-mesh is 2×2 shifted for structures and 3×3 shifted for energies, which are extrapolated from a Gaussian smearing of 0.2 eV. Each energy had a search for lower electronic states. rev-vdW-DF2's also tested for a magnet, and the other methods have spin only where it found one. Wavenumbers are with the slab held still, so by the reduced mass the stretch of a bond to one of its atoms is too low, by up to about half where that atom is much the lighter. Reactants and products are each at their lowest found, and apart, from runs that aren't among those timed here. For a metal complex that any cycle doses, a whole silane, H2, O2, O3 and N2O, that is only among the forms in which it lands from the gas. Free molecules and solids were relaxed in rev-vdW-DF2 too, in cells and meshes of their own, and each method has one cutoff for them and the slab. Atoms count as bonded within 1.22 times the sum of their covalent radii plus 0.1 Å, and hollows of different stacking aren't told apart.", "search": "The learned potential PET-MAD began 18 scans and 40 guesses with the bonds half made, and refined the lowest, which it also tried at 24 other places. Another learned potential climbed from 32 copies of the lowest tops. DFT tried 3 of the lowest paths, and a lower one may exist. Moves between sites and conformers are taken to be faster than the step. One calculator jumped between all these structures, which is the likely cause of any warning on its trajectory's energy.", "known_errors": ["Against 15 barriers of small molecules on Ru, Rh, Ir and NiAl, derived from measurements (three are those of functionals that match molecular beams, one of them RPBE), the mean absolute error was 0.41 eV (46% of the mean size) in rev-vdW-DF2, 0.50 (55%) in r²SCAN+rVV10, 0.35 (39%) in optB88-vdW and 0.16 (18%) in RPBE. On average rev-vdW-DF2 put the 7 from the gas 0.56 eV (77%) too low, the 5 splittings on the surface 0.29 eV (31%) too low and the 3 recombinations 0.28 eV (22%) too high. In rev-vdW-DF2, 29 differences between them of over 0.2 eV (0.87 on average) were 58% off, and 86% had the right sign. So rev-vdW-DF2 missed our pass mark (0.2 eV and 25%, with differences under 50% off and 85% right in sign). RPBE met it. Trends between faces are barely tested. No measured case had a halogen, a precursor or a large ligand, or was on Mo or a silicide.", "A random 162 steps were searched again on PET-MAD alone, about three times as hard and from another seed. In rev-vdW-DF2 its top was over 0.1 eV lower (about 14% of a typical barrier) in 24, and that much higher in 11. Only 10 of the lower ones were converged saddles that lead to the products, and those were at most 0.5 eV lower.", "As a test of the program alone, VASP made r²SCAN+rVV10 single points on the same structures for 1099 steps of smaller fragments without spin. Its barriers differed from our DFT code's by a mean 0.004 eV (0.6% of their mean size), and by at most 0.03."], "outcome": "The top is a saddle that was converged on DFT's forces, with a negative curvature along its mode. DFT relaxations from its two sides gave the structures before and after it. Those could stop at 0.05 eV/Å, so either may be a shelf and no true minimum.", "top_above_the_reactants_eV": {"rev-vdW-DF2": 1.29, "r²SCAN+rVV10": 1.23, "optB88-vdW": 1.36, "RPBE": 1.89, "range": "0.66 eV, 46% of their mean size (0.13 eV without RPBE)"}, "top_above_the_free_molecule_eV": {"rev-vdW-DF2": 0.32, "r²SCAN+rVV10": -0.04, "optB88-vdW": 0.21, "RPBE": 2.52, "range": "2.56 eV, 331% of their mean size (0.36 eV without RPBE)", "signs": "differ"}, "reaction_energy_eV": {"rev-vdW-DF2": -0.01, "r²SCAN+rVV10": -0.22, "optB88-vdW": 0.09, "RPBE": 0.15, "range": "0.37 eV, 315% of their mean size (0.31 eV without RPBE)", "signs": "differ"}, "rates": {"about": "By transition-state theory, at kT/h over the highest in free energy of the top and the two sides, with no tunnelling, diffusion or count of equivalent paths. Where two fragments meet, a constant is per site, and is to be multiplied by both coverages. The adsorbate's atoms vibrate harmonically on a rigid slab, with imaginary modes and those under 50 cm⁻¹ raised to that, which understates the entropy of what is loosely bound.", "°C": [200, 300, 400], "forward": {"rev-vdW-DF2_zero_point_change_to_the_top_eV": -0.02, "rev-vdW-DF2_prefactor_over_the_top_at_300_°C_per_s": "5.8e+11", "log10_rate_constant_per_s": {"rev-vdW-DF2": [-1.8, 0.5, 2.2], "r²SCAN+rVV10": [-1.2, 1.1, 2.6], "optB88-vdW": [-2.5, 0.0, 1.7], "RPBE": [-8.2, -4.7, -2.2], "range": [7.0, 5.8, 4.8], "range_without_RPBE": [1.3, 1.1, 0.9]}}, "backward": {"rev-vdW-DF2_zero_point_change_to_the_top_eV": 0.03, "rev-vdW-DF2_prefactor_over_the_top_at_300_°C_per_s": "8.6e+10", "log10_rate_constant_per_s": {"rev-vdW-DF2": [-3.1, -0.7, 1.0], "r²SCAN+rVV10": [-4.8, -2.1, -0.2], "optB88-vdW": [-2.8, -0.4, 1.2], "RPBE": [-7.8, -4.6, -2.3], "range": [5.0, 4.2, 3.5], "range_without_RPBE": [2.0, 1.7, 1.4]}}, "from_the_gas": {"about": "Of an ideal gas that is trapped at every collision, and then either leaves or takes this step, on 15 sites a nm².", "collisions_per_site_and_s_at_10_Pa": [6400.0, 5800.0, 5400.0], "log10_chance_per_collision": {"rev-vdW-DF2": [-11.4, -10.7, -10.1], "r²SCAN+rVV10": [-7.5, -7.5, -7.4], "optB88-vdW": [-10.2, -9.7, -9.3], "RPBE": [-34.7, -29.9, -26.5], "range": [27.2, 22.4, 19.1], "range_without_RPBE": [3.9, 3.2, 2.7]}}}, "in_rev-vdW-DF2": {"apart": {"Si(CH3)3(N(C(CH3)(NCH3))(CH3))*": "N to 1 Cu", "Me-amd*": "N to 1 Cu (×2)", "Si(CH3)3*": "Si to 3 Cu"}, "along_the_path": {"before": {"eV_against_the_top_on_the_structures_mesh": -1.25, "parting_N11–Si16_Å": 1.82, "bonded": "N to 1 Cu"}, "top": {"eV_against_the_top_on_the_structures_mesh": 0.0, "parting_N11–Si16_Å": 2.38, "bonded": "N to 1 Cu (×2); Si to 1 Cu"}, "after": {"eV_against_the_top_on_the_structures_mesh": -1.35, "parting_N11–Si16_Å": 4.7, "bonded": "N to 2 Cu; N to 1 Cu; Si to 2 Cu"}}, "at_the_top": {"bonds_to_the_slab_Å": {"N5–Cu(s)": [2.02], "N11–Cu(s)": [2.09], "Si16–Cu(s)": [2.7]}, "own_bonds_Å": {"C1–N5": 1.46, "N5–C6": 1.32, "C6–C7": 1.51, "C6–N11": 1.37, "N11–C12": 1.47, "Si16–C17": 1.92, "Si16–C21": 1.9, "Si16–C25": 1.9}, "bader_charge_e": -0.2, "bader_charges_e": {"C1": 0.31, "N5": -1.12, "C6": 0.97, "C7": 0.01, "N11": -1.11, "C12": 0.3, "Si16": 2.29, "C17": -0.66, "C21": -0.66, "C25": -0.7}, "work_function_eV": {"clean": 5.04, "with_it": 3.93}, "d_band_centre_of_the_bonded_atoms_when_clean_eV": -2.45, "largest_move_of_a_slab_atom_Å": 0.23, "wavenumbers_cm-1": "201i 41 44 60 68 83 107 114 131 140 168 188 197 205 217 234 242 246 257 269 323 342 360 364 414 516 558 572 580 617 665 689 705 741 776 793 811 836 941 997 1012 1067 1082 1092 1114 1121 1186 1226 1235 1300 1343 1373 1376 1380 1388 1392 1393 1414 1417 1419 1420 1431 1436 1441 1453 1485 2865 2884 2889 2914 2933 2940 2942 2945 2951 2968 2979 2986 3002 3003 3006 3019 3038 3083", "structure_Å": "C1 0.00 0.00 2.74; H2 0.88 -0.67 2.73; H3 -0.22 0.26 3.79; H4 0.28 0.93 2.22; N5 -1.17 -0.58 2.08; C6 -1.72 -1.64 2.64; C7 -0.99 -2.36 3.75; H8 -0.76 -1.68 4.58; H9 -1.54 -3.22 4.14; H10 -0.02 -2.72 3.35; N11 -2.96 -2.04 2.20; C12 -3.51 -3.26 2.82; H13 -3.71 -3.13 3.90; H14 -4.46 -3.50 2.33; H15 -2.85 -4.13 2.67; Si16 -4.45 -0.29 2.83; C17 -4.97 1.56 2.86; H18 -4.13 2.24 2.66; H19 -5.79 1.78 2.15; H20 -5.35 1.76 3.88; C21 -3.45 -0.24 4.44; H22 -4.10 0.26 5.18; H23 -2.54 0.37 4.35; H24 -3.18 -1.22 4.85; C25 -6.02 -1.29 3.15; H26 -6.10 -1.50 4.23; H27 -6.88 -0.67 2.85; H28 -6.11 -2.24 2.61; Cu(s) -1.67 0.05 0.23; Cu(s) -3.01 -2.19 0.12; Cu(s) -4.26 0.03 0.15"}}, "notes": ["Si(CH3)3(N(C(CH3)(NCH3))(CH3))* is taken as it lands from the gas, with no full bond from its Si to the slab. A form with one may be much lower, and may be the one in which it lands on another face.", "Whatever has over nine atoms other than H is in a wider cell than the rest. Each energy is taken against its own cell's clean slab.", "In RPBE the reactant lies above the free molecule at this structure, so that method's rates here mean little."], "run_times": ["a search for a fragment's poses with the learned potential PET-MAD (128 atoms): 1,868 s on 16 vCPUs (AMD EPYC).", "a search for a step's saddles with the learned potential PET-MAD (128 atoms): 1,335 s on 16 vCPUs (Intel Xeon).", "rev-vdW-DF2 search for a saddle and its ends in our DFT code, with the learned potential PET-MAD choosing the steps (128 atoms): 2,027 s on 16 vCPUs (Intel Xeon).", "rev-vdW-DF2 relaxation of a slab in our DFT code (100 atoms): 52 s on 16 vCPUs (AMD EPYC).", "rev-vdW-DF2 single point on a slab in our DFT code, with a search for lower electronic states, 3 runs (100 to 128 atoms): 39 to 1,290 s each on 16 vCPUs (AMD EPYC, Intel Xeon).", "r²SCAN+rVV10 single point on a slab in our DFT code, with a search for lower electronic states, 2 runs (100 to 128 atoms): 264 to 313 s each on 16 vCPUs (AMD EPYC).", "optB88-vdW single point on a slab in our DFT code, with a search for lower electronic states, 2 runs (100 to 128 atoms): 194 to 201 s each on 16 vCPUs (Intel Xeon).", "RPBE single point on a slab in our DFT code, with a search for lower electronic states, 2 runs (100 to 128 atoms): 115 to 118 s each on 16 vCPUs (AMD EPYC, Intel Xeon).", "searches for saddles and their ends with a learned potential, and not DFT (128 atoms): 22 s on one shared H100.", "rev-vdW-DF2 force constants of an adsorbate by finite differences in our DFT code, 5 runs (128 atoms): 1,279 to 2,959 s each on 16 vCPUs (AMD EPYC, Intel Xeon)."]}